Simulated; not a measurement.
{"material": "amorphous SiO₂/largely crystalline HfO₂ with an oxide layer of 50% Sr and 50% Y", "family": "dipole layers between amorphous silica and largely crystalline hafnia", "design": {"dopant": "Sr", "codopant": "Y", "share": 50}, "added_cations_1e14_per_cm2": {"Sr": 3.63, "Y": 3.63}, "method": "Learned potentials made this structure. NEP89 quenched the two films, and PET-MAD relaxed them, and then, with every mass set to 25 u, melted the middle of the stack at 5000 K, held it at 3200 K for 4.5 ps, cooled it to 1400 K in 9 ps and then to 100 K, and relaxed it. r²SCAN at 500 eV (PAW, Γ point, dipole correction) then relaxed it for up to 12 steps, towards 0.12 eV/Å. Atoms tagged 0 stayed where the potentials put them, and those tagged 2 moved as one body. The undoped stacks' and crystalline oxides' values were calculated beforehand in the DFT code, with the same PAW files. A threshold shift is the vacuum step of a blank, which is the same stack with a layer of HfO₂, less this stack's.", "check_against_measurements": "This method missed its check: for six elements, differences between mean shifts were 0.32 V off, where 0.25 was allowed and predicting no change gives 0.44. That supports a large change's direction, and not its size. The other quantities are unchecked. Measured with Sr alone, in other stacks: the most negative of five caps of unknown dose (Kirsch et al., Applied Physics Letters, 2008), whose shifts were 0.25 to 0.6 V in size (Sivasubramani et al., VLSI Symposium 2007). Measured with Y alone, in other stacks: −0.14 V for 0.1 nm of its oxide, and −0.22 V for 0.7 nm (Zheng et al., IEEE Transactions on Electron Devices, 2022).", "limits": "There is no silicon channel, gate metal or fixed charge, and the layer was put at the interface by hand. The potentials have no explicit long-range electrostatics. PET-MAD's energies favour large dipoles more than r²SCAN's do, so it probably exaggerates differences between layers. The slab's free faces can set its gap. The melt's height is fixed by an assumed volume for each oxide, which the added thickness mostly repeats.", "note": "This is one small glass. Its step scatters from glass to glass by 0.6 to 1.2 V, depending on the layer, so only the mean of many is a prediction. A state's shares are as the DFT code divides it among the atoms, and another division would give other shares.", "zero_of_the_shifts": "The blank only adds HfO₂ to HfO₂, which should shift nothing, yet its vacuum step lies 0.26 ± 0.05 V from that of the stack with no layer, for an unknown cause. So the zero of these shifts is unsure by about that much, and those from the blank were mostly more negative than the measured ones.", "threshold_shift_of_all_cells_V": {"mean": -0.611, "standard_error": 0.078, "cells": 128, "mean_from_the_stack_with_no_layer": -0.346}, "r2SCAN": {"vacuum_step_hafnia_less_silica_eV": 0.203, "slab_gap_eV": 3.867, "highest_filled_state_shares": {"O": 0.96, "Si": 0.0, "Hf": 0.04, "Y": 0.0, "Sr": 0.0}, "lowest_empty_state_shares": {"O": 0.62, "Si": 0.15, "Hf": 0.05, "Y": 0.02, "Sr": 0.17}, "threshold_shift_V": -1.98, "largest_force_left_eV_per_angstrom": 0.072, "dopants": {"Sr": {"effective_coordination_number": 5.09, "oxygen_bond_angstrom": 2.469, "share_of_its_oxygens_on_Si": 0.63, "share_of_its_oxygens_on_Hf": 0.53}, "Y": {"effective_coordination_number": 5.34, "oxygen_bond_angstrom": 2.277, "share_of_its_oxygens_on_Si": 0.7, "share_of_its_oxygens_on_Hf": 0.55}}, "Si_O_Si_bridges": 38, "oxygens_on_one_Si": 20, "O_O_bonds": 0}, "structure_from_the_learned_potentials": {"cell_angstrom": [10.5, 10.5, 30.0], "elements": "O O Si O Si Si Si O O O O Si O O O O O O O Si O Si O Si O Si Si O O Si O Si O O O O O Si O O Si O Si Si O O Si O O O O Si Si O O O Si O Si O O O O O O O O Si O Si Si O O O O O Hf O O Hf Hf Hf O O Hf O O O O O Hf O O Hf Hf Hf Hf O O O O O Hf O Hf O O O Hf O O O O O O O Hf Hf Hf Hf Hf O Hf Hf O O O O O O Hf O O Hf O O O Hf O O Hf O O O Y Sr O Y O Sr O O Sr Y O O Sr O Y O O O", "tags": "101011100100100101101010100100100100001110111010000001001110011101100010112121111111211222211212121111211221211222221111112121111111211112211111111111111111111111", "positions_angstrom": [[3.951, 1.04, 10.116], [4.858, 1.587, 7.907], [4.866, 6.724, 9.808], [4.294, 5.002, 6.985], [1.182, 3.228, 11.34], [2.834, 0.694, 11.349], [2.358, 9.816, 15.489], [9.667, 4.363, 6.389], [8.791, 8.791, 8.533], [1.862, 1.89, 10.77], [9.619, 6.216, 8.053], [8.195, 3.984, 7.01], [4.272, 5.524, 10.729], [8.882, 0.385, 5.438], [7.023, 5.058, 6.654], [10.449, 3.478, 10.301], [2.601, 3.229, 6.173], [3.731, 1.035, 12.675], [6.775, 0.911, 12.196], [2.325, 1.642, 6.274], [3.227, 4.408, 15.37], [7.65, 1.052, 6.284], [1.998, 9.862, 11.498], [9.894, 7.629, 8.789], [6.878, 10.39, 15.137], [5.708, 5.776, 7.242], [1.197, 8.036, 6.513], [8.639, 5.229, 10.977], [0.794, 8.129, 8.111], [0.125, 5.529, 6.959], [5.728, 8.908, 13.197], [8.999, 10.402, 8.538], [2.305, 1.253, 7.877], [4.14, 3.762, 12.643], [0.942, 1.291, 5.531], [7.701, 0.554, 7.836], [5.988, 5.991, 8.829], [3.509, 1.893, 8.784], [7.7, 7.62, 11.742], [9.953, 6.941, 12.799], [3.364, 5.031, 12.006], [0.524, 9.231, 5.661], [6.173, 7.626, 12.329], [7.807, 9.672, 16.298], [1.007, 2.979, 12.914], [8.339, 3.732, 8.607], [2.598, 5.847, 14.824], [3.242, 3.494, 8.793], [4.696, 9.592, 7.35], [5.389, 7.23, 6.58], [7.774, 2.646, 6.231], [4.857, 0.524, 6.649], [4.173, 8.086, 7.258], [5.906, 6.438, 13.389], [3.883, 7.493, 8.751], [3.593, 0.827, 5.665], [8.892, 3.805, 10.171], [1.813, 0.873, 15.417], [9.036, 6.756, 11.511], [1.544, 5.079, 7.619], [6.196, 0.616, 5.75], [5.373, 7.766, 10.903], [2.007, 4.615, 11.211], [9.99, 7.471, 10.381], [0.556, 6.672, 5.892], [8.823, 0.388, 10.078], [2.964, 6.048, 13.204], [10.387, 0.167, 6.018], [2.803, 8.039, 6.397], [2.924, 4.26, 7.388], [8.316, 0.976, 11.56], [10.269, 0.291, 7.628], [5.097, 2.911, 21.32], [8.495, 0.999, 21.679], [6.164, 4.63, 22.738], [0.636, 4.099, 19.744], [1.889, 6.376, 23.715], [2.57, 6.502, 21.774], [4.156, 10.424, 17.829], [1.534, 6.196, 19.924], [7.266, 6.693, 17.914], [8.469, 3.423, 16.551], [1.968, 6.27, 18.044], [8.618, 8.081, 21.728], [9.574, 1.127, 23.493], [7.898, 2.95, 20.175], [2.75, 9.856, 21.946], [6.162, 1.129, 22.746], [8.36, 2.877, 23.84], [3.218, 8.127, 23.677], [7.052, 6.382, 22.12], [7.159, 10.251, 17.673], [5.695, 7.81, 18.269], [1.889, 9.873, 23.719], [4.099, 8.171, 21.835], [7.052, 2.878, 22.12], [2.324, 2.872, 19.588], [8.358, 6.371, 23.835], [5.078, 6.409, 21.336], [3.156, 1.052, 20.076], [10.07, 6.403, 20.069], [1.816, 9.483, 17.039], [9.576, 4.628, 23.48], [7.445, 9.585, 20.123], [5.419, 0.303, 13.895], [3.214, 1.125, 23.666], [0.137, 2.869, 22.777], [9.846, 10.369, 19.198], [7.052, 9.879, 22.123], [8.562, 4.713, 21.794], [6.574, 2.885, 16.815], [8.357, 9.873, 23.846], [0.136, 6.375, 22.779], [0.136, 9.873, 22.788], [6.161, 8.129, 22.747], [0.849, 4.622, 24.553], [4.173, 4.652, 21.83], [4.132, 1.136, 21.878], [5.516, 9.594, 19.098], [9.063, 4.652, 19.8], [5.097, 1.745, 17.444], [8.651, 4.981, 17.785], [9.574, 8.127, 23.489], [9.527, 8.511, 19.877], [3.216, 4.629, 23.665], [1.037, 5.874, 15.076], [3.727, 3.081, 17.977], [1.09, 8.388, 19.698], [6.008, 1.234, 19.195], [9.03, 1.934, 17.883], [2.334, 9.934, 19.015], [5.178, 9.912, 21.213], [0.848, 1.128, 24.562], [0.113, 1.051, 16.901], [5.879, 5.81, 16.613], [3.697, 8.618, 19.754], [3.256, 4.771, 19.891], [1.888, 2.874, 23.713], [0.848, 8.122, 24.56], [7.411, 6.056, 19.914], [8.119, 0.999, 19.414], [7.456, 8.066, 16.094], [1.427, 1.445, 18.366], [2.619, 2.915, 21.775], [3.865, 5.374, 17.578], [5.607, 2.717, 11.023], [3.447, 6.886, 15.731], [2.744, 2.497, 14.322], [1.37, 8.948, 14.53], [5.771, 4.253, 14.698], [8.137, 2.658, 11.083], [9.411, 0.346, 12.533], [0.328, 7.578, 16.607], [0.327, 9.151, 12.687], [10.287, 2.7, 15.844], [4.75, 1.811, 15.125], [10.039, 4.65, 13.799], [8.912, 7.829, 18.168], [5.392, 7.757, 15.267], [9.394, 10.027, 16.168], [8.069, 4.16, 14.797], [3.94, 9.66, 15.044]]}, "structure_after_r2SCAN": {"cell_angstrom": [10.5, 10.5, 30.0], "elements": "O O Si O Si Si Si O O O O Si O O O O O O O Si O Si O Si O Si Si O O Si O Si O O O O O Si O O Si O Si Si O O Si O O O O Si Si O O O Si O Si O O O O O O O O Si O Si Si O O O O O Hf O O Hf Hf Hf O O Hf O O O O O Hf O O Hf Hf Hf Hf O O O O O Hf O Hf O O O Hf O O O O O O O Hf Hf Hf Hf Hf O Hf Hf O O O O O O Hf O O Hf O O O Hf O O Hf O O O Y Sr O Y O Sr O O Sr Y O O Sr O Y O O O", "tags": "101011100100100101101010100100100100001110111010000001001110011101100010112121111111211222211212121111211221211222221111112121111111211112211111111111111111111111", "positions_angstrom": [[4.042, 0.974, 10.056], [4.858, 1.587, 7.907], [4.89, 6.758, 9.791], [4.294, 5.002, 6.985], [1.277, 3.248, 11.206], [2.92, 0.74, 11.299], [2.596, 9.921, 15.378], [9.667, 4.363, 6.389], [8.791, 8.791, 8.533], [2.048, 1.977, 10.586], [9.619, 6.216, 8.053], [8.195, 3.984, 7.01], [4.317, 5.53, 10.651], [8.882, 0.385, 5.438], [7.023, 5.058, 6.654], [10.524, 3.464, 10.179], [2.601, 3.229, 6.173], [3.819, 1.121, 12.598], [6.827, 0.982, 12.075], [2.325, 1.642, 6.274], [3.466, 4.572, 15.224], [7.65, 1.052, 6.284], [1.987, 9.982, 11.482], [9.894, 7.629, 8.789], [7.1, 10.559, 14.918], [5.708, 5.776, 7.242], [1.197, 8.036, 6.513], [8.785, 5.268, 10.969], [0.794, 8.129, 8.111], [0.125, 5.529, 6.959], [5.894, 9.021, 13.088], [8.999, 10.402, 8.538], [2.305, 1.253, 7.877], [4.172, 3.809, 12.538], [0.942, 1.291, 5.531], [7.701, 0.554, 7.836], [5.988, 5.991, 8.829], [3.509, 1.893, 8.784], [7.742, 7.67, 11.553], [9.965, 7.101, 12.8], [3.403, 5.082, 11.917], [0.524, 9.231, 5.661], [6.254, 7.717, 12.233], [8.109, 9.857, 16.024], [1.144, 2.928, 12.765], [8.339, 3.732, 8.607], [2.818, 5.998, 14.7], [3.242, 3.494, 8.793], [4.696, 9.592, 7.35], [5.389, 7.23, 6.58], [7.774, 2.646, 6.231], [4.857, 0.524, 6.649], [4.173, 8.086, 7.258], [6.015, 6.533, 13.283], [3.883, 7.493, 8.751], [3.593, 0.827, 5.665], [8.972, 3.848, 10.145], [2.024, 0.956, 15.268], [9.103, 6.831, 11.49], [1.544, 5.079, 7.619], [6.196, 0.616, 5.75], [5.378, 7.833, 10.85], [2.01, 4.697, 11.151], [10.087, 7.479, 10.357], [0.556, 6.672, 5.892], [8.876, 0.425, 10.058], [3.062, 6.163, 13.059], [10.387, 0.167, 6.018], [2.803, 8.039, 6.397], [2.924, 4.26, 7.388], [8.383, 1.054, 11.521], [10.269, 0.291, 7.628], [5.465, 3.198, 21.033], [8.866, 1.268, 21.375], [6.528, 4.916, 22.456], [0.954, 4.362, 19.517], [2.253, 6.662, 23.432], [2.95, 6.78, 21.511], [4.469, 10.677, 17.606], [1.853, 6.477, 19.716], [7.585, 6.916, 17.649], [8.779, 3.651, 16.275], [2.282, 6.538, 17.85], [8.973, 8.356, 21.452], [9.938, 1.414, 23.21], [8.223, 3.231, 19.901], [3.097, 10.137, 21.648], [6.526, 1.415, 22.463], [8.724, 3.163, 23.557], [3.583, 8.414, 23.394], [7.416, 6.668, 21.837], [7.482, 10.449, 17.404], [5.986, 8.094, 17.813], [2.254, 10.159, 23.436], [4.477, 8.448, 21.575], [7.417, 3.165, 21.838], [2.654, 3.126, 19.344], [8.722, 6.658, 23.553], [5.447, 6.692, 21.054], [3.537, 1.341, 19.812], [10.378, 6.681, 19.741], [2.117, 9.61, 16.932], [9.94, 4.914, 23.197], [7.806, 9.836, 19.849], [5.56, 0.42, 13.782], [3.579, 1.412, 23.383], [0.502, 3.156, 22.494], [10.172, 10.62, 18.798], [7.417, 10.166, 21.841], [8.932, 5.002, 21.499], [6.896, 3.067, 16.543], [8.722, 10.16, 23.563], [0.501, 6.661, 22.497], [0.5, 10.16, 22.505], [6.526, 8.416, 22.464], [1.214, 4.909, 24.27], [4.539, 4.937, 21.558], [4.512, 1.421, 21.604], [5.866, 9.826, 18.801], [9.422, 4.907, 19.507], [5.388, 1.982, 17.202], [8.98, 5.243, 17.483], [9.939, 8.414, 23.206], [9.845, 8.778, 19.598], [3.581, 4.916, 23.382], [1.258, 5.997, 14.971], [4.05, 3.331, 17.751], [1.416, 8.662, 19.559], [6.361, 1.463, 18.93], [9.325, 2.224, 17.654], [2.678, 10.182, 18.852], [5.542, 10.188, 20.935], [1.213, 1.414, 24.279], [0.372, 1.231, 16.755], [6.178, 5.964, 16.409], [4.07, 8.852, 19.496], [3.584, 5.042, 19.64], [2.252, 3.161, 23.43], [1.212, 8.408, 24.277], [7.729, 6.336, 19.626], [8.432, 1.269, 19.155], [7.819, 8.242, 15.789], [1.75, 1.694, 18.152], [2.983, 3.194, 21.504], [4.163, 5.591, 17.392], [5.648, 2.75, 10.935], [3.691, 7.052, 15.549], [2.88, 2.642, 14.253], [1.623, 9.012, 14.444], [6.008, 4.384, 14.513], [8.215, 2.72, 11.056], [9.474, 0.48, 12.517], [0.593, 7.711, 16.456], [0.371, 9.29, 12.759], [10.615, 2.895, 15.628], [4.93, 1.971, 14.987], [10.348, 4.78, 13.608], [9.183, 8.107, 17.912], [5.656, 7.927, 15.204], [9.679, 10.254, 15.851], [8.333, 4.325, 14.515], [4.166, 9.787, 14.934]]}, "run_times": ["melt and quench of 2 cells with the learned potential PET-MAD, 64 runs (162 atoms): 1,998 to 7,492 s each on 4 vCPUs (AMD EPYC, Intel Xeon).", "r²SCAN relaxation, 128 runs (162 atoms): 122 to 1,138 s each on 16 vCPUs (AMD EPYC, Intel Xeon).", "HSE06 single point, 4 runs (162 atoms): 464 to 1,174 s each on 16 vCPUs (AMD EPYC, Intel Xeon)."]}